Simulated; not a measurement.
{"formula": "Ca2SiB2O7", "space_group": "P-42_1m", "property": "Pockels effect", "method": {"name": "r²SCAN perturbation theory for χ⁽²⁾, the Raman tensors, the Born charges and the vibrations at Γ, in a clamped cell at 0 K and at low optical frequency", "program": "The DFT code, with our own scripts for combining those by Veithen, Gonze and Ghosez's formula", "known_error": "In our tests on ten bulk crystals with gaps over 1.5 eV in r²SCAN, a main entry was typically 16% from the measured one and 0.6 to 1.3 times it, but three or four times off against films of AlN and GaN, and other entries were rougher."}, "notes": ["r is in Voigt's notation, with x, y and z along a, b and c. Symmetry gives the entries that aren't listed, and all change sign in the inverted crystal.", "Each largest value is over all polarisations of the light and directions of the field. The field's sense, which isn't given, is the one that makes r positive, and its parts' signs follow that.", "A field E changes the refractive index n by −n³rE/2.", "The remaining notes are on the crystal's structure and ground state.", "The gap in r²SCAN is typically 20 to 30% too narrow, by our tests."], "values": {"largest_r_pm_per_V": 0.44, "largest_n3r_pm_per_V": 2.27, "largest_n3r_over_the_permittivity_along_the_field_pm_per_V": 0.25, "of_the_largest_r": {"light_polarised": "at θ = 49° from z and φ = 45° from x", "field": "at θ = 68° from z and φ = 45° from x", "electrons_part_pm_per_V": 0.11, "ions_part_pm_per_V": 0.32, "clamped_permittivity_along_the_field": 9.13, "vibrations_that_give_most": [{"frequency_cm-1": 395, "part_pm_per_V": 0.2, "kinetic_energy": "79% on O, 10% on B and 10% on Si"}, {"frequency_cm-1": 301, "part_pm_per_V": 0.12, "kinetic_energy": "59% on Ca and 35% on O"}, {"frequency_cm-1": 271, "part_pm_per_V": 0.12, "kinetic_energy": "69% on O, 15% on Ca and 11% on B"}]}, "of_the_largest_n3r_over_the_permittivity": {"light_polarised": "at θ = 52° from z and φ = 45° from x", "field": "at θ = 54° from z and φ = 45° from x", "refractive_index": 1.73, "r_pm_per_V": 0.43, "electrons_part_pm_per_V": 0.12, "ions_part_pm_per_V": 0.31, "clamped_permittivity_along_the_field": 8.78, "vibrations_that_give_most": [{"frequency_cm-1": 395, "part_pm_per_V": 0.18, "kinetic_energy": "79% on O, 10% on B and 10% on Si"}, {"frequency_cm-1": 301, "part_pm_per_V": 0.11, "kinetic_energy": "59% on Ca and 35% on O"}]}, "r_pm_per_V": {"r41": -0.41, "r63": -0.29}, "electrons_parts_pm_per_V": {"r41": -0.1, "r63": -0.1}, "ions_parts_pm_per_V": {"r41": -0.31, "r63": -0.19}, "refractive_indices_for_light_polarised": {"across c": 1.731, "along c": 1.728}}, "structure": {"cell": {"a": 7.103, "c": 4.806}, "sites": [["Ca", "4e", 0.1604, 0.6604, 0.4895], ["Si", "2a", 0, 0, 0], ["B", "4e", 0.3671, 0.8671, 0.0381], ["O", "2c", 0, 0.5, 0.8413], ["O", "4e", 0.3559, 0.8559, 0.7513], ["O", "8f", 0.0788, 0.1763, 0.813]], "relaxed_in": "r²SCAN", "starting_structure": "a measured one from the Crystallography Open Database"}, "ground_state": {"method": "r²SCAN", "program": "dft", "energy_above_hull_meV_per_atom": 0, "magnetic_order": "none"}, "notes_on_the_results": {"notes": ["The electrons' response keeps r²SCAN's own gap, which is about 6.6 eV on its k-mesh, though a mesh can miss the band edges. The cell is clamped, as above its acoustic resonances, so the part that a piezoelectric strain adds is left out.", "The product n³r is largest for about the same light and field as r."]}, "run_times": {"this_property": ["r²SCAN DFPT Raman tensors and χ⁽²⁾ with their ground state (24 atoms, 36 k-points, further k-points of its own for the field's response): 45 s on 16 vCPUs (AMD EPYC).", "r²SCAN DFPT Γ-point phonons, permittivity and Born charges with their ground state (24 atoms, 48 k-points, further k-points of its own for the field's response): 52 s on 16 vCPUs (AMD EPYC).", "Together these used 26 vCPU-minutes."]}}